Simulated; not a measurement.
{"formula": "Co2Ni9Zn", "space_group": "P4/mmm", "property": "magnetic moments under pressure", "method": {"name": "r²SCAN, from cells of slightly less and more volume with the shape and atoms relaxed, at 0 K", "program": "dft", "known_error": "In our tests of r²SCAN on three strongly magnetic metals, the net moment's fall with pressure was within 12% of the measured one in two of them, but three times too small in YFe₂, and in 29 crystals whose d ln m/d ln V was 1 or more, another meta-GGA found no magnetic order in half, and typically differed by a factor of two in the rest."}, "notes": ["The remaining notes are on the crystal's structure and ground state.", "r²SCAN puts the magnetic metals Cr, Fe and Co too low in energy beside many of their compounds, so one that has been made can seem unstable, most of all where that element is among its competing phases.", "r²SCAN can give a metal moments that are too large, or that the real one lacks, and can choose the wrong order."], "values": {"log_moment_slope_with_log_volume": 0.55, "hydrostatic_bulk_modulus_GPa": 209}, "structure": {"cell": {"a": 3.488, "c": 10.589}, "sites": [["Co", "2g", 0, 0, 0.3319], ["Ni", "1c", 0.5, 0.5, 0], ["Ni", "2e", 0, 0.5, 0.5], ["Ni", "2h", 0.5, 0.5, 0.3355], ["Ni", "4i", 0, 0.5, 0.1708], ["Zn", "1a", 0, 0, 0]], "relaxed_in": "r²SCAN", "starting_structure": "a calculated one from the Alexandria database"}, "ground_state": {"method": "r²SCAN", "program": "dft", "energy_above_hull_meV_per_atom": 12, "magnetic_order": "ferromagnetic"}, "notes_on_the_results": {"notes": ["With 2% less and more volume (steps of 0.02 in ln V), and the shape and atoms relaxed, in the same magnetic order, the pressure changes by +4.38 and −3.97 GPa, which is a bulk modulus of 209 GPa. Each 1% of volume changes a by 0.32% and c by 0.37%.", "The integral of the spin density's size, which is 1.00 μB per atom, changes by −1.11% when squeezed and by +1.10% when stretched, so d ln m/d ln V is 0.55. The net moment changes by −0.079 and +0.079 μB per formula unit."]}, "run_times": {"this_property": ["r²SCAN relaxation in a fixed cell, 7 runs (12 atoms, 726 k-points, spin-polarised): from 30 s (1 step) to 65 s (3 steps) on 16 vCPUs (Intel Xeon), summing to 5.6 min."]}}